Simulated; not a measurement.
{"formula": "Mg2PdCu", "space_group": "P4/mmm", "property": "plasma frequency and Fermi velocity", "method": {"name": "r²SCAN", "program": "The DFT code and BoltzTraP2 26.3.1", "known_error": "In our tests on 28 metals, its plasma frequencies missed the measured ones by 13% in the median and were mostly too high, most of all in the magnets Fe and FeSn, at 1.7 and 2.6 times the measured."}, "notes": ["BoltzTraP2 interpolated the bands from 1903 irreducible k-points. The sums over the Fermi surface are at 300 K, without spin–orbit coupling. The plasma frequency is Drude's, unscreened. All electrons are taken to have one mean free path λ, which isn't calculated. Correlations that make electrons heavier are left out."], "structure": {"cell": {"a": 3.148, "c": 6.254}, "sites": [["Mg", "2g", 0, 0, 0.251], ["Pd", "1c", 0.5, 0.5, 0], ["Cu", "1d", 0.5, 0.5, 0.5]], "relaxed_in": "r²SCAN", "starting_structure": "a calculated one, made by putting other elements into a structure from the Materials Project or the Crystallography Open Database and relaxing it with the learned potential PET-OMat"}, "values": {"plasma_frequency_eV": 7.8, "rms_fermi_velocity_1e5_m_per_s": 10.4, "resistivity_times_mean_free_path_1e-16_ohm_m2": 8.61, "lowest_plasma_frequency_eV": 7.72, "highest_plasma_frequency_eV": 7.84, "resistivity_times_mean_free_path_along_best_axis_1e-16_ohm_m2": 8.31, "resistivity_times_mean_free_path_along_worst_axis_1e-16_ohm_m2": 9.27}, "ground_state": {"method": "r²SCAN", "program": "dft", "energy_above_hull_meV_per_atom": 37, "magnetic_order": "none"}, "notes_on_the_results": {"notes": ["The plasma frequency is 7.84 eV in the ab plane and 7.72 along c, with a root mean square of 7.80. On their own k-mesh, these sums have 0.33 states per eV and atom at the Fermi level.", "The resistivity times λ is 8.31 × 10⁻¹⁶ Ω m² in the ab plane and 9.27 along c, with a harmonic mean of 8.61."]}, "run_times": {"this_property": ["r²SCAN single point with band energies, 6 runs (4 atoms, 810 k-points): from 8 s (bands at 126 k-points) to 14 s (bands at 726 k-points) on 4 vCPUs (AMD EPYC), summing to 67 s.", "r²SCAN single point with band energies (4 atoms, 810 k-points, bands at 1,903 k-points): 9 s on 16 vCPUs (AMD EPYC).", "BoltzTraP2, band interpolation and Boltzmann transport, 4 runs (4 atoms, 4 bands): from 11 s (288 irreducible k-points) to 34 s (1,903 irreducible k-points) on 4 vCPUs (AMD EPYC), summing to 71 s.", "Together these used 12 vCPU-minutes."]}}